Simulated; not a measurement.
{"material": "amorphous SiO₂/largely crystalline HfO₂ with an oxide layer of 50% Sn and 50% Zr", "family": "dipole layers between amorphous silica and largely crystalline hafnia", "design": {"dopant": "Zr", "codopant": "Sn", "share": 50}, "added_cations_1e14_per_cm2": {"Sn": 3.63, "Zr": 3.63}, "method": "Learned potentials made this structure. NEP89 quenched the two films, and PET-MAD relaxed them, and then, with every mass set to 25 u, melted the middle of the stack at 5000 K, held it at 3200 K for 4.5 ps, cooled it to 1400 K in 9 ps and then to 100 K, and relaxed it. r²SCAN at 500 eV (PAW, Γ point, dipole correction) then relaxed it for up to 12 steps, towards 0.12 eV/Å. Atoms tagged 0 stayed where the potentials put them, and those tagged 2 moved as one body. The undoped stacks' and crystalline oxides' values were calculated beforehand in the DFT code, with the same PAW files. A threshold shift is the vacuum step of a blank, which is the same stack with a layer of HfO₂, less this stack's.", "check_against_measurements": "This method missed its check: for six elements, differences between mean shifts were 0.32 V off, where 0.25 was allowed and predicting no change gives 0.44. That supports a large change's direction, and not its size. The other quantities are unchecked. No measured shift was compared for Sn. No measured shift was compared for Zr.", "limits": "There is no silicon channel, gate metal or fixed charge, and the layer was put at the interface by hand. The potentials have no explicit long-range electrostatics. PET-MAD's energies favour large dipoles more than r²SCAN's do, so it probably exaggerates differences between layers. The slab's free faces can set its gap. The melt's height is fixed by an assumed volume for each oxide, which the added thickness mostly repeats.", "note": "This is one small glass. Its step scatters from glass to glass by 0.6 to 1.2 V, depending on the layer, so only the mean of many is a prediction. A state's shares are as the DFT code divides it among the atoms, and another division would give other shares.", "zero_of_the_shifts": "The blank only adds HfO₂ to HfO₂, which should shift nothing, yet its vacuum step lies 0.26 ± 0.05 V from that of the stack with no layer, for an unknown cause. So the zero of these shifts is unsure by about that much, and those from the blank were mostly more negative than the measured ones. This layer's mean shift is negative from the blank and positive from the stack with no layer, so the calculation doesn't show which way it moves a threshold.", "threshold_shift_of_all_cells_V": {"mean": -0.092, "standard_error": 0.066, "cells": 121, "mean_from_the_stack_with_no_layer": 0.193}, "r2SCAN": {"vacuum_step_hafnia_less_silica_eV": -1.871, "slab_gap_eV": 3.526, "highest_filled_state_shares": {"Si": 0.01, "O": 0.95, "Hf": 0.03, "Zr": 0.0, "Sn": 0.01}, "lowest_empty_state_shares": {"Si": 0.0, "O": 0.56, "Hf": 0.17, "Zr": 0.02, "Sn": 0.24}, "threshold_shift_V": 0.327, "largest_force_left_eV_per_angstrom": 0.097, "dopants": {"Sn": {"effective_coordination_number": 5.23, "oxygen_bond_angstrom": 2.046, "share_of_its_oxygens_on_Si": 0.1, "share_of_its_oxygens_on_Hf": 0.81}, "Zr": {"effective_coordination_number": 5.06, "oxygen_bond_angstrom": 2.051, "share_of_its_oxygens_on_Si": 0.58, "share_of_its_oxygens_on_Hf": 0.32}}, "Si_O_Si_bridges": 42, "oxygens_on_one_Si": 12, "O_O_bonds": 0}, "structure_from_the_learned_potentials": {"cell_angstrom": [10.5, 10.5, 29.0], "elements": "Si O Si Si Si O O O O Si O O Si O O O O O Si O O Si O O Si Si O Si O Si O O O O Si O O Si O Si O O O Si Si O Si Si Si O Si O O O Si O O O O O O O O Si O O O O O Si O O Hf O Hf O O O O O O Hf O O O Hf Hf O Hf O O Hf Hf Hf O O Hf O Hf O O Hf Hf Hf O Hf O O O Hf O O Hf Hf Hf O O O O O O Hf O O Hf O O O O O O O O O O Hf O O Hf Hf O O O O O O O O O O O Zr O Sn O O O Sn Zr O O Sn Zr Zr Sn O O O", "tags": "000010011100010000011100110110011101101110000110110000111001101111001000221212122212212122222111211121122122221122122121122111222221111112111111111111111111111111111111", "positions_angstrom": [[8.664, 9.329, 6.27], [10.185, 8.838, 6.209], [7.684, 6.596, 6.123], [7.259, 2.282, 8.549], [8.043, 6.634, 11.459], [2.057, 10.131, 6.191], [5.978, 1.662, 7.755], [3.188, 5.89, 12.182], [4.853, 7.858, 11.929], [2.813, 2.378, 9.143], [9.453, 3.037, 5.276], [3.985, 9.291, 7.666], [4.941, 5.082, 6.296], [10.252, 0.102, 9.76], [10.035, 4.465, 7.525], [1.264, 8.725, 8.255], [8.048, 9.364, 7.79], [1.68, 3.224, 8.323], [7.469, 8.053, 8.59], [4.099, 0.062, 12.143], [3.603, 7.402, 9.736], [2.648, 0.508, 11.563], [6.226, 5.941, 5.78], [8.746, 0.332, 5.66], [5.248, 4.425, 9.255], [4.155, 6.631, 11.112], [8.416, 2.32, 7.434], [9.255, 1.207, 10.508], [4.135, 3.264, 9.37], [5.539, 1.998, 6.21], [4.389, 0.881, 5.939], [9.003, 5.327, 11.245], [0.254, 8.024, 10.537], [7.833, 1.321, 9.722], [3.386, 0.126, 6.981], [2.479, 1.859, 10.655], [0.643, 4.944, 9.983], [2.026, 5.938, 6.144], [8.988, 0.747, 12.035], [5.219, 9.439, 11.681], [6.726, 3.704, 9.17], [6.88, 1.986, 5.287], [7.811, 8.13, 5.522], [4.512, 8.522, 8.968], [0.859, 4.606, 8.44], [9.805, 2.754, 10.563], [3.952, 3.171, 15.12], [1.22, 8.806, 6.633], [10.219, 4.24, 11.112], [5.144, 5.462, 10.49], [9.922, 4.499, 5.896], [8.8, 5.603, 5.501], [1.813, 5.718, 7.745], [5.887, 7.891, 8.449], [0.026, 7.888, 12.136], [0.59, 3.966, 12.463], [7.8, 7.586, 10.138], [4.932, 5.23, 7.9], [3.539, 5.602, 5.678], [2.118, 9.818, 10.58], [1.744, 0.819, 12.904], [0.9, 5.006, 5.38], [5.099, 9.61, 10.056], [0.826, 9.329, 9.725], [6.894, 6.133, 12.442], [8.868, 7.774, 12.392], [4.967, 3.49, 5.986], [1.839, 7.519, 5.891], [0.639, 6.663, 12.924], [8.409, 1.913, 5.863], [7.998, 6.759, 7.738], [3.024, 1.074, 8.224], [6.152, 5.437, 22.198], [7.263, 3.687, 21.907], [3.826, 7.923, 15.585], [9.984, 0.185, 21.71], [2.629, 6.003, 15.587], [7.594, 1.938, 23.721], [2.871, 8.512, 13.913], [4.785, 1.934, 23.673], [9.984, 3.68, 21.706], [3.487, 0.184, 23.296], [5.05, 4.272, 14.725], [2.015, 0.184, 21.904], [7.265, 0.189, 21.908], [1.903, 1.936, 17.556], [0.9, 1.934, 22.187], [8.431, 7.222, 18.436], [0.902, 8.934, 22.189], [2.343, 8.935, 23.719], [2.342, 1.937, 23.713], [8.739, 3.684, 23.294], [0.901, 5.433, 22.188], [7.489, 5.515, 18.686], [5.851, 1.886, 20.128], [5.704, 0.69, 17.92], [6.152, 8.938, 22.196], [5.583, 7.002, 15.223], [10.034, 6.986, 19.599], [0.319, 8.934, 19.941], [4.736, 0.187, 21.713], [4.485, 7.425, 19.624], [10.175, 3.697, 19.505], [8.739, 0.187, 23.296], [7.596, 5.436, 23.724], [5.926, 0.584, 15.894], [10.037, 1.935, 23.666], [4.786, 5.436, 23.672], [2.014, 7.184, 21.906], [6.149, 1.938, 22.197], [7.652, 2.042, 16.526], [8.727, 2.135, 19.827], [3.488, 7.184, 23.298], [3.485, 3.684, 23.296], [1.859, 8.964, 18.209], [9.982, 7.183, 21.706], [4.785, 8.934, 23.669], [3.429, 2.205, 19.268], [2.342, 5.434, 23.718], [1.622, 1.191, 15.524], [2.989, 0.204, 18.044], [8.741, 7.185, 23.297], [7.595, 8.941, 23.723], [0.753, 1.88, 19.927], [4.435, 0.278, 19.491], [6.211, 3.784, 18.312], [4.734, 7.185, 21.713], [10.037, 5.433, 23.663], [4.734, 3.685, 21.714], [2.014, 3.686, 21.901], [10.037, 8.93, 23.665], [0.218, 9.305, 12.832], [0.505, 4.201, 15.104], [3.554, 5.373, 19.148], [1.284, 3.911, 18.128], [9.309, 0.564, 16.38], [0.706, 5.39, 20.142], [7.264, 7.188, 21.913], [7.219, 1.96, 18.525], [9.897, 0.379, 19.563], [8.394, 0.15, 18.215], [5.734, 8.947, 19.947], [8.008, 4.968, 15.325], [7.626, 10.382, 15.048], [5.917, 5.704, 20.025], [8.901, 4.248, 17.901], [10.263, 2.207, 17.257], [8.732, 5.278, 20.12], [1.001, 7.004, 18.137], [3.261, 3.276, 16.612], [3.661, 7.47, 17.713], [6.445, 5.573, 14.326], [9.553, 1.993, 14.722], [4.637, 3.734, 19.596], [2.758, 3.425, 14.003], [4.683, 1.748, 14.968], [6.641, 9.686, 12.424], [9.26, 3.613, 16.006], [8.498, 9.821, 13.291], [1.984, 8.839, 16.243], [3.165, 8.939, 19.853], [1.466, 9.777, 14.511], [1.935, 5.409, 13.694], [0.882, 2.447, 13.969], [2.312, 5.527, 17.542], [4.861, 9.531, 15.89], [10.005, 9.732, 15.068], [0.443, 10.45, 17.839]]}, "structure_after_r2SCAN": {"cell_angstrom": [10.5, 10.5, 29.0], "elements": "Si O Si Si Si O O O O Si O O Si O O O O O Si O O Si O O Si Si O Si O Si O O O O Si O O Si O Si O O O Si Si O Si Si Si O Si O O O Si O O O O O O O O Si O O O O O Si O O Hf O Hf O O O O O O Hf O O O Hf Hf O Hf O O Hf Hf Hf O O Hf O Hf O O Hf Hf Hf O Hf O O O Hf O O Hf Hf Hf O O O O O O Hf O O Hf O O O O O O O O O O Hf O O Hf Hf O O O O O O O O O O O Zr O Sn O O O Sn Zr O O Sn Zr Zr Sn O O O", "tags": "000010011100010000011100110110011101101110000110110000111001101111001000221212122212212122222111211121122122221122122121122111222221111112111111111111111111111111111111", "positions_angstrom": [[8.664, 9.329, 6.27], [10.185, 8.838, 6.209], [7.684, 6.596, 6.123], [7.259, 2.282, 8.549], [7.983, 6.701, 11.425], [2.057, 10.131, 6.191], [5.978, 1.662, 7.755], [3.15, 5.978, 12.176], [4.809, 7.92, 11.909], [2.823, 2.389, 9.12], [9.453, 3.037, 5.276], [3.985, 9.291, 7.666], [4.941, 5.082, 6.296], [10.257, 0.172, 9.712], [10.035, 4.465, 7.525], [1.264, 8.725, 8.255], [8.048, 9.364, 7.79], [1.68, 3.224, 8.323], [7.469, 8.053, 8.59], [4.07, 0.14, 12.09], [3.577, 7.425, 9.72], [2.615, 0.554, 11.514], [6.226, 5.941, 5.78], [8.746, 0.332, 5.66], [5.245, 4.428, 9.253], [4.125, 6.668, 11.092], [8.416, 2.32, 7.434], [9.253, 1.27, 10.447], [4.152, 3.25, 9.356], [5.539, 1.998, 6.21], [4.389, 0.881, 5.939], [8.902, 5.381, 11.177], [0.156, 8.092, 10.484], [7.806, 1.302, 9.712], [3.386, 0.126, 6.981], [2.443, 1.9, 10.623], [0.593, 5.037, 9.942], [2.026, 5.938, 6.144], [9.015, 0.883, 12.0], [5.168, 9.499, 11.64], [6.728, 3.708, 9.173], [6.88, 1.986, 5.287], [7.811, 8.13, 5.522], [4.512, 8.522, 8.968], [0.859, 4.606, 8.44], [9.75, 2.836, 10.429], [3.825, 3.273, 14.898], [1.22, 8.806, 6.633], [10.124, 4.321, 11.008], [5.088, 5.471, 10.48], [9.922, 4.499, 5.896], [8.8, 5.603, 5.501], [1.813, 5.718, 7.745], [5.887, 7.891, 8.449], [-0.073, 7.969, 12.077], [0.49, 4.087, 12.345], [7.795, 7.672, 10.132], [4.932, 5.23, 7.9], [3.539, 5.602, 5.678], [2.081, 9.836, 10.576], [1.674, 0.915, 12.82], [0.9, 5.006, 5.38], [5.073, 9.645, 10.022], [0.8, 9.372, 9.693], [6.774, 6.224, 12.327], [8.788, 7.819, 12.383], [4.967, 3.49, 5.986], [1.839, 7.519, 5.891], [0.572, 6.776, 12.87], [8.409, 1.913, 5.863], [7.998, 6.759, 7.738], [3.024, 1.074, 8.224], [5.941, 5.972, 21.916], [7.053, 4.222, 21.626], [3.708, 8.201, 15.43], [9.774, 0.72, 21.428], [2.489, 6.285, 15.504], [7.384, 2.473, 23.44], [2.772, 8.746, 13.77], [4.575, 2.469, 23.392], [9.773, 4.215, 21.424], [3.277, 0.719, 23.015], [4.89, 4.431, 14.58], [1.805, 0.718, 21.623], [7.055, 0.724, 21.627], [1.711, 2.338, 17.36], [0.69, 2.469, 21.905], [8.218, 7.704, 18.097], [0.691, 9.469, 21.908], [2.133, 9.47, 23.438], [2.132, 2.472, 23.431], [8.529, 4.219, 23.013], [0.691, 5.968, 21.906], [7.279, 6.003, 18.356], [5.662, 2.42, 19.845], [5.532, 1.177, 17.682], [5.942, 9.473, 21.914], [5.433, 7.194, 15.169], [9.771, 7.504, 19.33], [0.119, 9.439, 19.704], [4.525, 0.722, 21.432], [4.37, 7.924, 19.385], [9.958, 4.191, 19.224], [8.528, 0.722, 23.015], [7.386, 5.97, 23.442], [5.812, 0.841, 15.702], [9.827, 2.47, 23.385], [4.576, 5.971, 23.391], [1.804, 7.719, 21.624], [5.939, 2.472, 21.916], [7.459, 2.439, 16.232], [8.518, 2.641, 19.57], [3.278, 7.718, 23.016], [3.275, 4.219, 23.015], [1.674, 9.439, 18.032], [9.772, 7.718, 21.424], [4.575, 9.469, 23.388], [3.207, 2.647, 19.078], [2.132, 5.969, 23.437], [1.353, 1.446, 15.382], [2.813, 0.639, 17.812], [8.531, 7.72, 23.016], [7.385, 9.476, 23.442], [0.552, 2.394, 19.662], [4.263, 0.762, 19.235], [5.961, 4.29, 18.02], [4.524, 7.72, 21.432], [9.827, 5.967, 23.381], [4.524, 4.22, 21.433], [1.804, 4.221, 21.62], [9.827, 9.465, 23.384], [0.097, 9.401, 12.744], [0.408, 4.407, 14.928], [3.339, 5.807, 19.028], [1.096, 4.387, 17.842], [9.179, 0.924, 16.15], [0.487, 5.916, 19.843], [7.053, 7.723, 21.632], [7.046, 2.482, 18.22], [9.69, 0.898, 19.307], [8.196, 0.627, 17.983], [5.58, 9.474, 19.684], [7.902, 5.327, 15.1], [7.53, 10.64, 14.914], [5.763, 6.273, 19.724], [8.631, 4.622, 17.638], [10.052, 2.621, 17.083], [8.522, 5.791, 19.797], [0.729, 7.52, 17.887], [3.172, 3.346, 16.385], [3.43, 7.829, 17.552], [6.242, 5.775, 14.195], [9.366, 2.306, 14.512], [4.424, 4.168, 19.324], [2.613, 3.546, 13.819], [4.569, 1.876, 14.636], [6.596, 9.766, 12.359], [9.11, 3.946, 15.761], [8.432, 9.944, 13.214], [1.881, 9.175, 16.082], [3.006, 9.414, 19.63], [1.328, 9.985, 14.355], [1.845, 5.537, 13.664], [0.731, 2.594, 13.772], [2.074, 6.07, 17.475], [4.799, 9.753, 15.842], [9.875, 9.994, 14.933], [0.262, 10.881, 17.622]]}, "run_times": ["melt and quench of 2 cells with the learned potential PET-MAD, 64 runs (168 atoms): 2,034 to 7,077 s each on 4 vCPUs (AMD EPYC, Intel Xeon).", "r²SCAN relaxation, 127 runs (168 atoms): 129 to 1,223 s each on 16 vCPUs (AMD EPYC, Intel Xeon).", "HSE06 single point, 4 runs (168 atoms): 592 to 696 s each on 16 vCPUs (AMD EPYC, Intel Xeon)."]}